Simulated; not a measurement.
{"material": "amorphous SiO₂/largely crystalline HfO₂ with an oxide layer of 50% Al and 50% Ba", "family": "dipole layers between amorphous silica and largely crystalline hafnia", "design": {"dopant": "Ba", "codopant": "Al", "share": 50}, "added_cations_1e14_per_cm2": {"Al": 3.63, "Ba": 3.63}, "method": "Learned potentials made this structure. NEP89 quenched the two films, and PET-MAD relaxed them, and then, with every mass set to 25 u, melted the middle of the stack at 5000 K, held it at 3200 K for 4.5 ps, cooled it to 1400 K in 9 ps and then to 100 K, and relaxed it. r²SCAN in our DFT code at 500 eV (PAW, Γ point, dipole correction) then relaxed it for up to 12 steps, towards 0.12 eV/Å. Atoms tagged 0 stayed where the potentials put them, and those tagged 2 moved as one body. The undoped stacks' and crystalline oxides' values were calculated beforehand in our DFT code, with the same PAW files. A threshold shift is the vacuum step of a blank, which is the same stack with a layer of HfO₂, less this stack's.", "check_against_measurements": {"summary": "This method missed its check against measured shifts twice. At first, against the stack with no layer, only three of La, Al, Y, Mg and Sc had the right sign, where four were asked. The blank was brought in after that, and Ti, Ta, Sr and three lanthanides were tried, the last with Y standing in for them in the melt. Differences between layers were then 0.32 V off (root mean square), where 0.25 was allowed and predicting no change gives 0.44. Against the blank, ten of the 11 shifts were too negative, and two of the three measured as positive weren't reproduced. The most negative shift was about twice the largest reported for it, and for the four new elements with negative measured shifts, differences were no better than predicting none. So the check supports a large change's direction, and not its size. Most measured doses are unknown, and two values are inferred from abstracts. The other elements, and the gap, thickness and energy, are unchecked.", "properties": {"threshold shift": {"bar": "missed, with differences between layers 0.32 V off, where 0.25 was allowed and predicting no change gives 0.44, and two of three measured positive shifts not reproduced", "least_change_taken_as_resolved": "0.75 V"}}}, "limits": "There is no silicon channel, gate metal or fixed charge, and the layer was put at the interface by hand. The potentials have no explicit long-range electrostatics. PET-MAD's energies favour large dipoles more than r²SCAN's do, so it probably exaggerates differences between layers. The slab's free faces can set its gap. The melt's height is fixed by an assumed volume for each oxide, which the added thickness mostly repeats.", "zero_of_the_shifts": "The blank only adds HfO₂ to HfO₂, which should shift nothing, yet its vacuum step lies 0.26 ± 0.05 V from that of the stack with no layer, for an unknown cause. So the zero of these shifts is unsure by about that much, and those from the blank were mostly more negative than the measured ones.", "cells": 128, "threshold_shift_V": {"mean": -0.695, "standard_error": 0.081}, "added_thickness_angstrom": {"mean": 2.518, "standard_error": 0.027}, "slab_gap_r2SCAN_plus_HSE06_opening_eV": {"mean": 4.825, "standard_error": 0.044}, "energy_per_cation_from_crystalline_oxide_eV": {"mean": -0.731, "standard_error": 0.028}, "single_cells_shifts_V": [1.52, -1.81, 0.89, -0.47, -1.0, -0.41, -3.18, 0.01, -1.15, 0.02, -0.27, 0.03, -1.43, 0.12, 0.28, 0.48, -1.93, 0.26, 0.53, 0.02, -1.93, -1.57, -1.31, -0.42, 0.85, -1.2, 0.03, -1.41, -1.23, 0.04, -0.61, -2.15, -0.58, -1.32, 0.07, -2.14, 0.32, -0.64, -0.96, -1.09, 0.41, -2.24, 0.38, -0.76, -0.85, -0.19, -1.17, -0.27, -0.64, -0.91, -0.28, 0.39, 0.48, 1.19, -0.8, 0.7, -1.6, -0.33, -1.67, -2.25, 0.87, -0.43, -1.48, -0.56, -1.15, -1.02, 0.46, -1.99, -1.2, 0.06, -1.07, -0.13, 1.66, 0.57, -1.55, -1.53, -0.21, -1.41, -0.91, -1.6, -0.89, -0.07, -0.53, 0.64, -0.43, -0.74, -1.19, -0.67, -1.44, -2.08, -0.33, -0.15, -0.41, -0.29, 0.05, 0.38, -2.19, 0.09, -1.56, -1.73, -0.69, -1.84, -0.42, -0.37, -0.04, -0.47, -2.62, -1.03, -1.34, -0.19, -1.02, -1.59, -1.99, -1.74, -1.05, -0.22, -0.9, -1.53, 1.09, -0.94, -1.79, -0.56, -0.56, -1.13, -2.36, 0.03, -1.62, -0.65], "report": "Means over 128 cells, each ± its standard error. Learned potentials melted, quenched and relaxed them, and r²SCAN relaxed their middles further.\nThreshold shift from the blank: −0.69 ± 0.08 V. Single cells scatter by 0.92 V, with quartiles of −1.41, −0.65 and +0.02 V.\nThat is a dipole of −0.25 ± 0.03 D for each added cation, counted positive where the hafnia's side is positive.\nFrom the stack with no layer, the shift would be −0.43 ± 0.08 V. The check against measurements didn't settle which zero is better.\nFormal ionic charges on the same atoms, with no electronic screening, would give −0.70 ± 0.31 V from the blank.\nIn 4 of the cells, HSE06 at fixed atoms moves the shift by +0.02 ± 0.02 V. That isn't included.\nMeasured with Al alone, in other stacks: +40 mV for each 10¹⁴/cm² (Suarez-Segovia et al., IEEE Electron Device Letters), and +0.12 V for 0.56 nm of its oxide (Zheng et al., IEEE Transactions on Electron Devices, 2022).\nNo measured shift was compared for Ba.\nAl: effective coordination number 4.1, with Al–O bonds of 1.78 Å. Of its oxygens, 34% also bind Si and 61% Hf. Its depths have a standard deviation of 1.8 Å.\nBa: effective coordination number 5.4, with Ba–O bonds of 2.71 Å. Of its oxygens, 54% also bind Si and 49% Hf. Its depths have a standard deviation of 1.9 Å.\nAgainst the stack with no layer, Si–O–Si bridges change by −1.0 ± 0.2 a cell, and oxygens on just one Si by +2.1 ± 0.3. Against the blank, whose HfO₂ itself opens about two bridges, they change by +1.1 ± 0.2 and −2.0 ± 0.3.\nThickness added to the stack with no layer: +2.52 ± 0.03 Å. The melt was held 2.54 Å taller, by an assumed 35.0 Å³ for each added cation with its oxygen, so this thickness mostly repeats an input.\nGap of the whole slab: 4.83 ± 0.04 eV, against 5.09 in the blank. It is r²SCAN's mean of 3.78 eV, plus the 1.04 eV that HSE06 adds in 4 of the cells.\nIn r²SCAN the highest filled state lies 94% on O, with 23% in the two unmelted outer layers. In r²SCAN the lowest empty state lies 50% on O, 37% on Hf, 8% on Si, with 59% in the two unmelted outer layers. A state's shares are as our DFT code divides it among the atoms, and another division would give other shares.\nEnergy to take in a cation from Al₂O₃ (space group 167, relaxed in r²SCAN in VASP) and BaO (space group 225, relaxed in r²SCAN in VASP): −0.73 ± 0.03 eV. It includes what the fast quench leaves in the glass.\nr²SCAN's root mean square force on the melted atoms was 0.21 eV/Å before it relaxed them. The largest force left in a cell has a median of 0.10 eV/Å, and is at most 1.72.", "run_times": ["melt and quench of 2 cells with the learned potential PET-MAD, 64 runs (162 atoms): 2,515 to 5,271 s each on 4 vCPUs (AMD EPYC, Intel Xeon).", "r²SCAN relaxation in our DFT code, 128 runs (162 atoms): 84 to 915 s each on 16 vCPUs (AMD EPYC, Intel Xeon).", "HSE06 single point in our DFT code, 4 runs (162 atoms): 379 to 1,149 s each on 16 vCPUs (AMD EPYC, Intel Xeon)."]}